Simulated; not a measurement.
{"formula": "Cs2CO3", "space_group": "P2_1/c", "property": "refractive index and optical absorption", "method": {"name": "r²SCAN by independent particles, moved to HSE06's gap, without excitons, local fields, phonons or spin–orbit coupling", "program": "dft", "known_error": "In our tests on 54 crystals with direct gaps over 1.2 eV, it missed the refractive index measured below the gap by 3% on average, while Abbe numbers were about a quarter too high, and absorption near the edge was often only half the measured."}, "notes": ["The remaining notes are on the crystal's structure and ground state.", "The gap in r²SCAN is typically 20 to 30% too narrow, by our tests."], "caution": "Some of these results are doubtful; see the notes after them.", "structure": {"cell": {"a": 6.105, "b": 10.106, "c": 8.301, "beta": 97.15}, "sites": [["Cs", "4e", 0.2453, 0.1976, 0.4857], ["Cs", "4e", 0.2528, 0.5886, 0.3324], ["C", "4e", 0.2675, 0.5708, 0.7389], ["O", "4e", 0.1331, 0.606, 0.8395], ["O", "4e", 0.2458, 0.044, 0.1688], ["O", "4e", 0.4252, 0.6487, 0.7073]], "relaxed_in": "r²SCAN", "starting_structure": "a calculated one from the Materials Project"}, "values": {"refractive_index_at_long_wavelengths": 1.61, "electronic_permittivity": 2.59, "refractive_index_at_589_nm": 1.62, "refractive_index_at_589_nm_by_polarisation": {"at 40° from c": 1.59, "along b": 1.64, "at 33° from a": 1.65}, "birefringence_at_long_wavelengths": 0.058, "birefringence_at_589_nm": 0.062, "abbe_number": 59, "onset_of_direct_absorption_at_1_per_μm_eV": 6.47, "onset_above_band_gap_eV": 1.39, "onset_of_direct_absorption_at_10_per_μm_eV": 7.35, "direct_absorption_at_589_nm_per_μm": 0, "efficiency_of_an_ideal_solar_cell_0.5_μm_thick_by_direct_absorption_percent": 0.0}, "ground_state": {"method": "r²SCAN", "program": "dft", "energy_above_hull_meV_per_atom": 0, "magnetic_order": "none"}, "notes_on_the_results": {"notes": ["Every transition is moved up by 1.10 eV, which makes the least direct gap 5.10 eV, as in HSE06. That is also its band gap, to within 0.02 eV.", "The transition across r²SCAN's least direct gap, at Γ, is forbidden or nearly so: its Kane energy 2|p|²/m is under 0.01 eV. The first transition at that point whose mean Kane energy is 1 eV or more lies 2.94 eV higher.", "Direct absorption that is under 1 per μm, but can still matter in a thick piece, begins at the least direct gap of 5.10 eV.", "Some polarisation reaches 1 per μm at 6.10 eV, but from 6.28 to 6.43 eV none does, and only at 6.64 eV do they all. The first polarisation lies at 29° from a and the last at 42° from c, 83° apart. In between, the strongest absorption falls back to 0.56 per μm, at 6.32 eV.", "Up to 12 eV, the mean ε₂, smoothed, has a peak of 3.1 at 8.2 eV.", "A weaker band lies below the main absorption, and the onset at 1 per μm may be either's.", "The onsets share the error of HSE06's gap. In our tests on crystals other than halides to which it gave 4 to 6 eV, HSE06 missed 14 measured band gaps by 0.4 eV on average, nearly always too narrow, and 28 edges of absorption by as much, either way."]}, "run_times": {"this_property": ["HSE06 single point with band energies (24 atoms, 12 k-points, bands at 7 k-points): 31 s on 16 vCPUs (AMD EPYC).", "r²SCAN single point with independent-particle optics, 2 runs (24 atoms, 36 k-points): 38 s (1 k-point for the optics, 50 empty bands) and 10 min (96 empty bands) on 4 vCPUs (AMD EPYC).", "Together these used 52 vCPU-minutes."]}}